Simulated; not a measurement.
{"formula": "TlScP2S6", "space_group": "Fdd2", "property": "band gap under pressure", "method": {"name": "r²SCAN+rVV10, from cells of slightly less and more volume with the shape and atoms relaxed, at 0 K", "program": "dft", "known_error": "In our tests of r²SCAN on nine mostly stiff crystals without moments, the gap's dE/d ln V was on average 1.0 eV from the measured one and its dE/dP 7 meV per GPa, though a soft crystal's error per GPa can be many times that."}, "notes": ["The slopes leave out spin–orbit coupling, which can change them.", "The remaining notes are on the crystal's structure and ground state.", "The gap in r²SCAN+rVV10 is typically 20 to 30% too narrow, by our tests."], "caution": "Some of these results are doubtful; see the notes after them.", "structure": {"cell": {"a": 9.099, "b": 10.906, "c": 22.124}, "sites": [["Tl", "8a", 0, 0, 0], ["Sc", "8a", 0, 0, 0.3419], ["P", "16b", 0.1003, 0.4379, 0.6792], ["S", "16b", 0.0147, 0.2365, 0.3605], ["S", "16b", 0.032, 0.2634, 0.6659], ["S", "16b", 0.0523, 0.2145, 0.511]], "relaxed_in": "r²SCAN+rVV10", "starting_structure": "a guess, made by putting other elements into another crystal's structure, and relaxing or resizing it with learned potentials"}, "values": {"gap_slope_with_pressure_meV_per_GPa": -141, "gap_slope_with_log_volume_eV": 1.91, "least_direct_gap_slope_with_log_volume_eV": 2.04, "hydrostatic_bulk_modulus_GPa": 13.5}, "ground_state": {"method": "r²SCAN+rVV10", "program": "dft", "energy_above_hull_meV_per_atom": 2, "band_gap_eV": 2.59, "band_gap_with_spin_orbit_eV": 2.58, "magnetic_order": "none"}, "notes_on_the_results": {"notes": ["With 2% less and more volume (steps of 0.02 in ln V), and the shape and atoms relaxed, the pressure changes by +0.26 and −0.28 GPa, which is a bulk modulus of 13.5 GPa. Each 1% of volume changes a by 0.96%, b by 0.19% and c by −0.15%.", "The r²SCAN+rVV10 gap changes by −39 meV when squeezed and by +37 meV when stretched, so dE/d ln V is 1.91 eV and dE/dP is −141.3 meV per GPa.", "The least direct gap changes by −44 meV when squeezed and by +38 meV when stretched, so its dE/d ln V is 2.04 eV and its dE/dP is −150.7 meV per GPa.", "In this method a strain lowers the structure's energy, so it is mechanically unstable, and these results are for it with its symmetry kept."]}, "run_times": {"this_property": ["r²SCAN+rVV10 relaxation in a fixed cell, 8 runs (20 atoms, 64 k-points): from 17 s (1 step) to 48 s (3 steps) on 16 vCPUs (Intel Xeon), summing to 4.2 min.", "r²SCAN+rVV10 single point with band energies, 3 runs (20 atoms, 25 k-points, bands at 21 k-points): 11 to 17 s each on 16 vCPUs (Intel Xeon), summing to 41 s.", "Together these used 77 vCPU-minutes."]}}